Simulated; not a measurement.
{"formula": "Fe7Co", "space_group": "R-3m", "property": "magnetic moments under pressure", "method": {"name": "r²SCAN, from cells of slightly less and more volume with the shape and atoms relaxed, at 0 K", "program": "dft", "known_error": "In our tests of r²SCAN on three strongly magnetic metals, the net moment's fall with pressure was within 12% of the measured one in two of them, but three times too small in YFe₂, and in 29 crystals whose d ln m/d ln V was 1 or more, another meta-GGA found no magnetic order in half, and typically differed by a factor of two in the rest."}, "notes": ["The remaining notes are on the crystal's structure and ground state.", "r²SCAN puts the magnetic metals Cr, Fe and Co too low in energy beside many of their compounds, so one that has been made can seem unstable, most of all where that element is among its competing phases.", "r²SCAN can give a metal moments that are too large, or that the real one lacks, and can choose the wrong order."], "values": {"log_moment_slope_with_log_volume": 0.52, "hydrostatic_bulk_modulus_GPa": 186}, "structure": {"cell": {"a": 4.032, "c": 19.74}, "sites": [["Fe", "3a", 0, 0, 0], ["Fe", "6c", 0, 0, 0.1263], ["Fe", "6c", 0, 0, 0.2515], ["Fe", "6c", 0, 0, 0.3763], ["Co", "3b", 0, 0, 0.5]], "relaxed_in": "r²SCAN", "starting_structure": "a calculated one from the Alexandria database"}, "ground_state": {"method": "r²SCAN", "program": "dft", "energy_above_hull_meV_per_atom": 7, "magnetic_order": "ferromagnetic"}, "notes_on_the_results": {"notes": ["With 2% less and more volume (steps of 0.02 in ln V), and the shape and atoms relaxed, in the same magnetic order, the pressure changes by +3.72 and −3.72 GPa, which is a bulk modulus of 186 GPa. Each 1% of volume changes a by 0.34% and c by 0.32%.", "The integral of the spin density's size, which is 2.86 μB per atom, changes by −1.21% when squeezed and by +0.86% when stretched, so d ln m/d ln V is 0.52. The net moment changes by −0.215 and +0.111 μB per formula unit."]}, "run_times": {"this_property": ["r²SCAN relaxation in a fixed cell, 7 runs (8 atoms, 864 k-points, spin-polarised): from 13 s (2 steps) to 22 s (3 steps) on 16 vCPUs (AMD EPYC), summing to 1.8 min."]}}